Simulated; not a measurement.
{"formula": "C16H20FNO2", "space_group": "P1", "property": "Bader charges", "method": {"name": "r²SCAN+rVV10, with Bader's analysis of the density", "program": "our DFT code", "known_error": "In our tests on over 100 crystals, our DFT code's and VASP's mean charges of an element differed by 0.01 e in the median, and by about 0.3 e at most, in perchlorates, where our DFT code's match a calculation with all the electrons."}, "notes": ["Sites are numbered by element in the order of the structure's list, and are given only where an element's atoms differ by 0.05 e or more.", "A Bader charge is not an oxidation state: in a salt it's usually smaller, and in an alloy it also counts how the atoms share the space.", "Our own script averages the atoms' charges, and gives any maximum of the density on a bond between two like atoms of a non-metal or metalloid to those atoms.", "The remaining notes are on the crystal's structure and ground state.", "In a crystal of molecules, the gap in r²SCAN+rVV10 was typically 35 to 45% narrower than by G₀W₀ in our tests."], "structure": {"cell": {"a": 8.692, "b": 9.303, "c": 9.453, "alpha": 65.64, "beta": 78.09, "gamma": 76.02}, "sites": [["C", "1a", 0, 0, 0], ["C", "1a", -0.0049, 0.2595, 0.3361], ["C", "1a", 0.0056, 0.1304, 0.858], ["C", "1a", 0.0764, 0.5054, 0.1304], ["C", "1a", 0.0677, 0.8232, 0.6879], ["C", "1a", 0.0967, 0.4495, 0.4019], ["C", "1a", 0.1106, 0.963, 0.1028], ["C", "1a", 0.1207, 0.2268, 0.8172], ["C", "1a", 0.1254, 0.3718, 0.6678], ["C", "1a", 0.2258, 0.0591, 0.0621], ["C", "1a", 0.2308, 0.1902, 0.9208], ["C", "1a", 0.231, 0.7371, 0.6568], ["C", "1a", 0.3523, 0.9873, 0.548], ["C", "1a", 0.3674, 0.8117, 0.6595], ["C", "1a", 0.3855, 0.7984, 0.8219], ["C", "1a", 0.4657, 0.3099, 0.1536], ["C", "1a", 0.5064, 0.7285, 0.2655], ["C", "1a", 0.4975, 0.0554, 0.5413], ["C", "1a", 0.5125, 0.5869, 0.3972], ["C", "1a", 0.5343, 0.8622, 0.8127], ["C", "1a", 0.5848, 0.1306, 0.7314], ["C", "1a", 0.6151, 0.8297, 0.232], ["C", "1a", 0.607, 0.3139, 0.0667], ["C", "1a", 0.6279, 0.5437, 0.497], ["C", "1a", 0.631, 0.3951, 0.643], ["C", "1a", 0.6976, 0.4447, 0.0269], ["C", "1a", 0.7305, 0.7868, 0.3316], ["C", "1a", 0.7374, 0.6445, 0.4629], ["C", "1a", 0.8382, 0.2954, 0.2699], ["C", "1a", 0.8553, 0.3955, 0.0944], ["C", "1a", 0.9213, 0.546, 0.061], ["C", "1a", 0.9585, 0.8702, 0.5906], ["H", "1a", 0.0467, 0.4772, 0.683], ["H", "1a", 0.0413, 0.8492, 0.7933], ["H", "1a", 0.0845, 0.1818, 0.2863], ["H", "1a", 0.1099, 0.8578, 0.2111], ["H", "1a", 0.1174, 0.6128, 0.1167], ["H", "1a", 0.1696, 0.4394, 0.0712], ["H", "1a", 0.2457, 0.3996, 0.6297], ["H", "1a", 0.2432, 0.7221, 0.5458], ["H", "1a", 0.2441, 0.0572, 0.5866], ["H", "1a", 0.3141, 0.0303, 0.1401], ["H", "1a", 0.2809, 0.8668, 0.867], ["H", "1a", 0.3209, 0.2643, 0.891], ["H", "1a", 0.3422, -0.0004, 0.4298], ["H", "1a", 0.3973, 0.6733, 0.9035], ["H", "1a", 0.4154, 0.7589, 0.1897], ["H", "1a", 0.4014, 0.2125, 0.1855], ["H", "1a", 0.4097, 0.4042, 0.1971], ["H", "1a", 0.4258, 0.5108, 0.4216], ["H", "1a", 0.477, 0.7451, 0.6184], ["H", "1a", 0.4814, 0.1835, 0.4726], ["H", "1a", 0.5473, 0.8628, 0.9245], ["H", "1a", 0.5491, 0.4175, 0.7395], ["H", "1a", 0.6025, -0.0019, 0.484], ["H", "1a", 0.6118, 0.9389, 0.1276], ["H", "1a", 0.6402, 0.7855, 0.7794], ["H", "1a", 0.6222, 0.5417, 0.0598], ["H", "1a", 0.6622, 0.221, 0.0213], ["H", "1a", 0.7501, 0.3518, 0.68], ["H", "1a", 0.7445, 0.3588, 0.3306], ["H", "1a", 0.8167, 0.864, 0.3058], ["H", "1a", 0.803, 0.1817, 0.2932], ["H", "1a", 0.8273, 0.6122, 0.5404], ["H", "1a", 0.8325, 0.6235, 0.1112], ["H", "1a", 0.8408, 0.9357, 0.6126], ["H", "1a", 0.9093, 0.9267, 0.0287], ["H", "1a", 0.9195, 0.1555, 0.7792], ["H", "1a", 0.9379, 0.3228, 0.0348], ["H", "1a", 0.9417, 0.612, 0.935], ["H", "1a", 0.9807, 0.1968, 0.4623], ["H", "1a", 0.985, 0.8449, 0.4849], ["O", "1a", 0.0733, 0.3403, 0.5503], ["O", "1a", 0.1501, 0.5709, 0.371], ["O", "1a", 0.5817, 0.2753, 0.6114], ["O", "1a", 0.6329, 0.101, 0.8551], ["N", "1a", 0.0557, 0.4063, 0.2969], ["N", "1a", 0.5281, 0.0265, 0.698], ["F", "1a", 0.2486, 0.5787, 0.7743], ["F", "1a", 0.734, 0.5118, 0.8609]], "relaxed_in": "r²SCAN+rVV10", "starting_structure": "a measured one from the Crystallography Open Database"}, "values": {"mean_charges_e": {"C": 0.22, "H": 0.05, "O": -1.21, "N": -1.27, "F": -0.67}, "charges_of_unlike_sites_e": {"C1": -0.06, "C2": 0.36, "C3": -0.04, "C4": 0.36, "C5": -0.05, "C6": 2.12, "C7": -0.06, "C8": -0.02, "C9": 0.47, "C10": -0.05, "C11": -0.04, "C12": 0.5, "C13": 0.01, "C14": 0.04, "C15": 0.01, "C16": -0.09, "C17": -0.06, "C18": 0.36, "C19": -0.04, "C20": 0.35, "C21": 2.12, "C22": -0.06, "C23": -0.05, "C24": -0.03, "C25": 0.46, "C26": 0.5, "C27": -0.05, "C28": -0.04, "C29": 0.01, "C30": 0.04, "C31": 0.01, "C32": -0.08, "H1": 0.06, "H2": 0.06, "H3": 0.02, "H4": 0.08, "H5": 0.06, "H6": 0.03, "H7": 0.06, "H8": 0.06, "H9": 0.03, "H10": 0.04, "H11": 0.02, "H12": 0.06, "H13": 0.0, "H14": 0.02, "H15": 0.05, "H16": 0.04, "H17": 0.05, "H18": 0.08, "H19": 0.02, "H20": 0.06, "H21": 0.06, "H22": 0.07, "H23": 0.01, "H24": 0.08, "H25": 0.04, "H26": 0.03, "H27": 0.1, "H28": 0.06, "H29": 0.03, "H30": 0.04, "H31": 0.01, "H32": 0.06, "H33": 0.01, "H34": 0.05, "H35": 0.06, "H36": 0.07, "H37": 0.03, "H38": 0.03, "H39": 0.07, "H40": 0.05, "O1": -1.16, "O2": -1.27, "O3": -1.16, "O4": -1.27}, "mean_basin_volumes_Å3": {"C": 9.2, "H": 6.5, "O": 15.5, "N": 11.1, "F": 15.2}}, "ground_state": {"method": "r²SCAN+rVV10", "program": "our DFT code", "energy_above_hull_meV_per_atom": 181, "magnetic_order": "none"}, "notes_on_the_results": {"notes": ["The remaining notes are on the crystal's structure and ground state.", "Its volume ends 6% smaller than in the measured structure from which it began. The calculation leaves out thermal and zero-point expansion."]}, "run_times": {"this_property": ["Our DFT code, r²SCAN+rVV10 single point with Bader charges (80 atoms, 64 k-points): 92 s on 16 vCPUs (Intel Xeon)."]}}